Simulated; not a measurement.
{"formula": "YbCuGe", "space_group": "P6_3/mmc", "property": "relaxed structure and formation energy", "method": {"name": "r²SCAN", "program": "our DFT code", "known_error": "On alloys and other crystals with few anions or none in our tests, it missed measured formation enthalpies by 0.05 eV per atom and volumes by 1.5% on average."}, "notes": ["The hull is built from a list of measured and predicted phases of these elements, in the same method. Most of those were relaxed by a learned potential and then loosely by DFT, which in a few left the potential's cell as it was.", "In our tests the cohesive energies of 22 transition metals missed by 0.4 eV per atom on average, and a compound carries its elements' errors in proportion.", "The states at the Fermi level are averaged over about 0.1 eV.", "The formation energy is relative to fcc Yb, fcc Cu and diamond Ge.", "r²SCAN binds trivalent Yb too weakly, by about 0.6 eV for each Yb atom beyond its usual error, and divalent YbCl₂ by 0.4, in our tests against measurement. It also puts Yb's filled 4f levels too high, which narrows the gap of a compound of divalent Yb or closes it."], "caution": "Some of these results are doubtful; see the notes after them.", "values": {"formation_energy_eV_per_atom": -0.61, "energy_above_hull_meV_per_atom": 16, "cohesive_energy_eV_per_atom": 3.88, "band_gap_eV": 0.0, "states_at_fermi_level_per_eV_per_atom": 1.58, "unenhanced_sommerfeld_coefficient_mJ_per_K2_per_mol_of_atoms": 3.72, "density_g_per_cm3": 8.95, "volume_Å3_per_atom": 19.12, "magnetic_order": "antiferromagnetic", "kind_of_order_is_decided_in_this_method": false, "net_moment_μB_per_formula_unit": 0.0, "formation_energy_with_spin_orbit_eV_per_atom": -0.632, "band_gap_with_spin_orbit_eV": 0.0, "states_at_fermi_level_with_spin_orbit_per_eV_per_atom": 2.43, "dimensions_of_bonding": 3, "is_polar": false, "nearest_neighbours_Å": {"Cu–Ge": 2.41, "Yb–Cu": 3.07}, "neighbours": {"Yb": "6 Cu at 3.07 Å and 6 Ge at 3.07 Å", "Cu": "3 Ge at 2.41 Å and 6 Yb at 3.07 Å", "Ge": "3 Cu at 2.41 Å and 6 Yb at 3.07 Å"}, "shortest_distances_of_other_pairs_Å": {"Yb–Yb": 3.81}, "lowest_mixture_of_other_formulas": [{"formula": "Yb3Cu4Ge4", "space_group": "Immm", "share_of_atoms": 0.589, "formation_energy_eV_per_atom": -0.553, "structure_is_from": "the Materials Project"}, {"formula": "Yb5Ge4", "space_group": "P2_1/c", "share_of_atoms": 0.268, "formation_energy_eV_per_atom": -0.847, "structure_is_by_analogy": true}, {"formula": "YbCu5", "space_group": "P6/mmm", "share_of_atoms": 0.143, "formation_energy_eV_per_atom": -0.168, "structure_is_from": "the Materials Project"}], "energy_above_that_mixture_meV_per_atom": -33}, "measured": ["Measured on YbCuGe (hexagonal): Sommerfeld coefficient 0.45 mJ/(K²·mol of atoms) (specific heat).", "Measured on YbCuGe (hexagonal): band gap 0 eV (a metal, no gap).", "Measured on YbCuGe (hexagonal): density 9.49 g/cm³ (298 K).", "Measured on YbCuGe (P63mc): volume 18.04 Å³/atom (diffraction)."], "structure": {"cell": {"a": 4.167, "c": 7.629}, "sites": [["Yb", "2a", 0, 0, 0], ["Cu", "2c", "1/3", "2/3", 0.25], ["Ge", "2d", "1/3", "2/3", 0.75]], "relaxed_in": "r²SCAN", "before_relaxation": {"source": "a calculated one from the Materials Project", "space_group": "P6_3/mmc", "cell": {"a": 4.303, "c": 7.056}, "sites": [["Yb", "2a", 0, 0, 0], ["Cu", "2c", "1/3", "2/3", 0.25], ["Ge", "2d", "1/3", "2/3", 0.75]]}}, "notes_on_the_results": {"notes": ["DFT reaches this structure both by itself and after a learned potential has taken the relaxation's first steps. No distortion of lower symmetry was looked for, except any that an order of spins or orbitals brings, so the crystal may be unstable against one.", "The values with spin–orbit coupling rest on a further run, with no atom moved and the spins started along c. All the others leave it out. In our tests on six compounds, our DFT code and VASP differed by 0.01 eV per atom on average in the coupling's effect on the formation energy. The coupling's change in the states at the Fermi level is so large that it may come from a sharp peak in the density of states, and is then unreliable.", "The crystal lies 16 meV per atom above another structure of this formula, one from Alexandria in space group Pnma. That structure has a formation energy of −0.626 eV per atom and 18.2 Å³ per atom, and is listed with 12 atoms in its primitive cell. On its own mesh of k-points, that structure's gap is zero in r²SCAN.", "The magnetic order is undecided, since the lowest states are too close to rank with confidence. DFT often gives a metal weak moments that the real one lacks, so this one's may not be real.", "Spin–orbit coupling takes its largest spin moment from 0.37 to 0.23 μB."]}, "run_times": {"relaxation_and_ground_state": ["The learned potential PET-MAD, first guess at the structure, which DFT may not use (6 atoms): 11 s on 4 vCPUs (Intel Xeon).", "Our DFT code, r²SCAN single point, 11 runs: from 10 s (6 atoms, 500 k-points, light settings) to 1.7 min (6 atoms, 1,008 k-points, spin-polarised) on 4 vCPUs (AMD EPYC), summing to 8.7 min.", "Our DFT code, r²SCAN single point, 7 runs (12 atoms, spin-polarised): from 29 s (250 k-points, light settings) to 70 s (504 k-points) on 16 vCPUs (AMD EPYC), summing to 5.6 min.", "Our DFT code, r²SCAN relaxation, 4 runs (spin-polarised): from 57 s (6 atoms, 405 k-points, 2 steps) to 5.2 min (12 atoms, 504 k-points, 6 steps) on 16 vCPUs (AMD EPYC), summing to 9.3 min.", "Our DFT code, r²SCAN relaxation, 2 runs (6 atoms, 196 k-points, spin-polarised): 54 s (2 steps) and 4.0 min (7 steps) on 4 vCPUs (AMD EPYC).", "Our DFT code, r²SCAN single point with band energies (12 atoms, 504 k-points, bands at 198 k-points, spin-polarised): 1.9 min on 16 vCPUs (AMD EPYC).", "Our DFT code, r²SCAN single point with density of states (12 atoms, 108 k-points, 864-point k-mesh for the density of states, spin-polarised): 44 s on 16 vCPUs (AMD EPYC).", "Our DFT code, r²SCAN+SOC single point with density of states (12 atoms, 108 k-points, 864-point k-mesh for the density of states): 8.4 min on 16 vCPUs (AMD EPYC).", "Together these used 7.8 vCPU-hours."]}}